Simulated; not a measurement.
{"formula": "Li3VO4·8H2O", "space_group": "Pc", "property": "Bader charges", "method": {"name": "r²SCAN+rVV10, with Bader's analysis of the density", "program": "our DFT code", "known_error": "In our tests on over 100 crystals, our DFT code's and VASP's mean charges of an element differed by 0.01 e in the median, and by about 0.3 e at most, in perchlorates, where our DFT code's match a calculation with all the electrons."}, "notes": ["Sites are numbered by element in the order of the structure's list, and are given only where an element's atoms differ by 0.05 e or more.", "A Bader charge is not an oxidation state: in a salt it's usually smaller, and in an alloy it also counts how the atoms share the space.", "Our own script averages the atoms' charges, and gives any maximum of the density on a bond between two like atoms of a non-metal or metalloid to those atoms.", "The remaining notes are on the crystal's structure and ground state.", "In a chromate or an alkali metal's vanadate, the gap in r²SCAN+rVV10 can be too wide, as four were by 15 to 23% in our tests."], "values": {"mean_charges_e": {"Li": 0.9, "V": 2.26, "O": -1.26, "H": 0.64}, "charges_of_unlike_sites_e": {"O1": -1.13, "O2": -1.35, "O3": -1.3, "O4": -1.3, "O5": -1.33, "O6": -1.35, "O7": -1.3, "O8": -1.16, "O9": -1.17, "O10": -1.31, "O11": -1.12, "O12": -1.31}, "mean_basin_volumes_Å3": {"Li": 3.1, "V": 7.7, "O": 19.1, "H": 1.7}}, "structure": {"cell": {"a": 7.258, "b": 6.451, "c": 12.794, "beta": 112.44}, "sites": [["Li", "2a", 0, 0.049, 0], ["Li", "2a", 0.3491, 0.1542, 0.245], ["Li", "2a", 0.4805, 0.3559, 0.4433], ["V", "2a", 0.8183, 0.4516, 0.681], ["O", "2a", 0.0376, 0.3172, 0.7367], ["O", "2a", 0.0799, 0.0545, 0.1635], ["O", "2a", 0.1856, 0.1802, 0.9461], ["O", "2a", 0.3153, 0.4299, 0.5246], ["O", "2a", 0.3724, 0.4539, 0.2859], ["O", "2a", 0.4507, 0.0636, 0.4051], ["O", "2a", 0.5297, 0.0683, 0.1801], ["O", "2a", 0.6355, 0.3424, 0.7191], ["O", "2a", 0.7383, 0.4512, 0.5364], ["O", "2a", 0.7519, 0.1989, 0.9327], ["O", "2a", 0.8589, 0.3004, 0.23], ["O", "2a", 0.9631, 0.2372, 0.4522], ["H", "2a", 0.0626, 0.0874, 0.6893], ["H", "2a", 0.1215, 0.2337, 0.8673], ["H", "2a", 0.1885, 0.3539, 0.5071], ["H", "2a", 0.2514, 0.303, 0.9896], ["H", "2a", 0.2505, 0.4593, 0.7644], ["H", "2a", 0.3594, 0.0181, 0.9298], ["H", "2a", 0.4091, 0.39, 0.6002], ["H", "2a", 0.4688, 0.4692, 0.763], ["H", "2a", 0.567, 0.0285, 0.9203], ["H", "2a", 0.5715, 0.0773, 0.6881], ["H", "2a", 0.6517, 0.15, 0.1946], ["H", "2a", 0.7168, 0.2483, 0.8542], ["H", "2a", 0.7455, 0.3255, 0.9757], ["H", "2a", 0.8764, 0.3191, 0.481], ["H", "2a", 0.9185, 0.2645, 0.3699], ["H", "2a", 0.9919, 0.1454, 0.1877]], "relaxed_in": "r²SCAN+rVV10", "starting_structure": "a calculated one from the Materials Project"}, "ground_state": {"method": "r²SCAN+rVV10", "program": "our DFT code", "energy_above_hull_meV_per_atom": 2, "magnetic_order": "none"}, "run_times": {"this_property": ["Our DFT code, r²SCAN+rVV10 single point with Bader charges (64 atoms, 72 k-points): 47 s on 16 vCPUs (Intel Xeon)."]}}